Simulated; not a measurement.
{"formula": "SrPd2", "space_group": "Fd-3m", "property": "surface energy and work function", "of": {"face": "(1 1 1)", "termination": "half a plane of Pd, with Sr at 0.57 Å beneath it as cut"}, "method": {"name": "r²SCAN on a slab", "program": "dft", "known_error": "In our r²SCAN tests, work functions were 0.2 eV too low on average and up to 0.7 (37 faces of 16 crystals), and five elements' mean surface energies within 21% of measurement; compounds' are untested."}, "notes": ["The surface stress is rough: in our test on one face of a metal, it went from 0.8 to 1.9 N/m with the mesh and the thickness.", "The cut leaves half of one plane on each side, and a face that ends in a whole plane can have very different values.", "The cut breaks 33.7 Sr–Pd (3.26 Å), 11.2 Pd–Pd (2.78 Å) and 11.2 Sr–Sr (3.40 Å) bonds per nm², for the two new faces together.", "The slab is bare and stoichiometric. A learned potential (PET-OMat) chose its cut and starting positions, from which r²SCAN relaxed it. A reconstruction may have been missed, and no other thickness was tried."], "values": {"surface_energy_J_per_m2": 1.02, "work_function_eV": 2.48, "tensile_surface_stress_averaged_over_directions_N_per_m": 2.2, "outer_atoms_move_out_from_slab_middle_A": {"Pd": -0.13}}, "structure": {"origin_choice": 2, "cell": {"a": 7.857}, "sites": [["Sr", "8a", 0.125, 0.125, 0.125], ["Pd", "16d", 0.5, 0.5, 0.5]], "relaxed_in": "r²SCAN", "starting_structure": "a measured one from the Crystallography Open Database", "slab": {"atoms": 36, "thickness_A": 13.6, "surface_cell": {"a": 5.56, "b": 9.62, "gamma": 90.0}}}, "ground_state": {"method": "r²SCAN", "program": "dft", "energy_above_hull_meV_per_atom": 0, "magnetic_order": "none"}, "notes_on_the_results": {"notes": ["Another cut of this face gives 1.05 J/m², as the mean of its two sides."]}, "run_times": {"this_property": ["The learned potential PET-OMat, first guess at the structure, which DFT may not use (6 atoms): 11 s on 4 vCPUs (Intel Xeon).", "The learned potential PET-OMat, screening and relaxations of candidate slabs, 3 runs (at most 112 atoms): from 34 s (1 face) to 2.2 min (7 faces) on 16 vCPUs, summing to 3.5 min.", "r²SCAN relaxation in a fixed cell, 7 runs (cell with vacuum): from 23 s (18 atoms, 49 k-points, 4 steps) to 83 s (30 atoms, 35 k-points, 4 steps) on 16 vCPUs (AMD EPYC), summing to 5.9 min.", "r²SCAN single point, 10 runs: from 24 s (18 atoms, 100 k-points, cell with vacuum) to 1.7 min (30 atoms, 70 k-points, cell with vacuum) on 16 vCPUs (AMD EPYC), summing to 9.5 min.", "r²SCAN single point, 3 runs (6 atoms): from 52 s (1,500 k-points) to 99 s (1,680 k-points) on 4 vCPUs (AMD EPYC), summing to 3.5 min.", "Together these used 5.3 vCPU-hours.", "These runs were for 7 cuts of its faces together."]}}